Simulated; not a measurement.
{"material": "monolayer BiOBr on Ti₃C₂Cl₂", "family": "contacts to monolayer semiconductors", "design": {"channel": "BiOBr", "contact": "Ti3C2Cl2", "face": null}, "system": "monolayer BiOBr on Ti₃C₂Cl₂", "channel": "BiOBr", "contact": "Ti₃C₂Cl₂", "contact_structure": "chlorine-ended MXene", "contact_face": "(0001)", "method": "One unstrained sheet on a slab of the contact, relaxed in r²SCAN+rVV10 by our DFT code, with 0.1 eV of Gaussian smearing, from a structure that the learned potential PET-MAD had chosen and relaxed. The Fermi level and the electrostatic potential are from r²SCAN+rVV10 single points in our DFT code. The work of separation is from r²SCAN+rVV10 single points on the whole and its two parts, in our DFT code. The free sheet's HSE06 band edges, from our DFT code, with spin–orbit shifts from HSE06 runs with and without the coupling in our DFT code, are placed by the electrostatic potential at the sheet's innermost atoms. The values are the cells' weighted mean. The check against measurements used spin–orbit shifts from r²SCAN+rVV10 in VASP, and wasn't repeated with the shifts that are used here.", "check_against_measurements": {"summary": "Against published spectra of 18 monolayers on clean conductors (such as those of Bruix et al.), hole barriers were 0.20 eV off (root mean square, and 0.64 at worst), and the change from one channel to another 0.13 eV off, while three monolayer transistors' electron barriers (Xing et al. and Liu et al.) were 0.16 to 0.63 eV under the calculated ones. The change from one contact to another is much less sure: in those spectra it was 0.23 eV off, no better than predicting no change (0.20), and in devices, mostly of thicker flakes that were calculated as one sheet, it was 0.34 eV off against 0.42, a gain that rests on one laboratory's series, with only 5 of 14 large calculated changes measured at half their size or more. One more measured contact gave no result, as its relaxation didn't settle. A later comparison, with one spectrum each of MoSSe, WSSe, PtTe₂, phosphorene, arsenene and PbI₂ (such as that of Sakano et al.), was worse: their hole barriers were 0.38 eV off (0.73 for phosphorene), and a change of channel 0.41 eV, against 0.73 for predicting none. Beyond those, only the dichalcogenides of Mo and W, PtSe₂, InSe and GaSe were compared. The other properties, the metallic compounds and most of the other contacts weren't.", "properties": {"electron barrier": {"bar": "missed, with an error of 0.23 eV in a change of contact in spectra, against 0.20 for predicting no change, though it met the bar in devices and, over all the spectra, for a change of channel", "least_change_taken_as_resolved": "0.45 eV"}, "hole barrier": {"bar": "missed, with an error of 0.23 eV in a change of contact in spectra, against 0.20 for predicting no change, though it met the bar in devices and, over all the spectra, for a change of channel", "least_change_taken_as_resolved": "0.45 eV"}}, "failed": {"a barrier's change between two contacts, against spectra": "an error in a change of 0.23 eV, against a bar of 0.40 and 0.20 for predicting no change, though it beat that against devices"}}, "limits": "This is an ideal, clean and static contact to an undoped sheet, unlike a metal that is evaporated straight onto one. The free sheet's edges are moved rigidly, which leaves out the contact's screening of the gap and the mixing of their states. Barriers read from transistors can be far lower. Only pure Fe, Co and Ni have spin, and no charge density wave is looked for, though a contact's free top layer can relax into one. The sheet can shift one thin slab's work function by up to about 0.3 eV.", "caution": "Some of these results are doubtful; see the notes after them.", "definitions": "The electron barrier is the sheet's conduction edge less the Fermi level, and the hole barrier the Fermi level less its valence edge. The spacing is between the two facing planes of atoms. The work of separation parts the two without letting either relax.", "free_sheet": {"structure": "matlockite type", "lattice_A": [3.898, 3.898], "ionisation_energy_eV": 7.879, "electron_affinity_eV": 4.886}, "values": {"electron_barrier_eV": -0.222, "hole_barrier_eV": 3.215, "work_function_of_slab_underside_eV": 4.523, "vacuum_level_change_on_adding_sheet_eV": 0.167, "rigid_work_of_separation_J_per_m2": 0.229, "spacing_between_outer_planes_A": 3.286}, "cells": [{"contact_thickness": "1 layer", "contact_strains": [0.0425, 0.0031], "area_A2": 45.59, "weight": 0.409, "values": {"electron_barrier_eV": -0.154, "hole_barrier_eV": 3.147, "work_function_of_slab_underside_eV": 4.682, "vacuum_level_change_on_adding_sheet_eV": 0.076, "rigid_work_of_separation_J_per_m2": 0.221, "spacing_between_outer_planes_A": 3.286}, "largest_force_eV_per_A": 0.002, "structure_from_learned_potential": {"cell_A": [[3.898, 3.898, 0.0], [-7.797, 3.898, 0.0], [0.0, 0.0, 30.953]], "symbols": ["Bi", "Br", "Bi", "O", "O", "Br", "Bi", "Br", "Bi", "O", "O", "Br", "Bi", "Br", "Bi", "O", "O", "Br", "Cl", "Cl", "Cl", "Cl", "Cl", "Ti", "Ti", "Ti", "Ti", "Ti", "C", "C", "C", "C", "C", "Ti", "Ti", "Ti", "Ti", "Ti", "C", "C", "C", "C", "C", "Ti", "Ti", "Ti", "Ti", "Ti", "Cl", "Cl", "Cl", "Cl", "Cl"], "positions_A": [[-5.184, 7.19, 22.348], [-3.236, 9.14, 23.953], [-3.238, 9.139, 19.845], [-5.185, 9.14, 21.091], [-3.236, 7.188, 21.09], [-5.197, 7.185, 18.221], [-1.286, 3.291, 22.348], [0.664, 5.243, 23.953], [0.659, 5.239, 19.844], [-1.286, 5.241, 21.09], [0.662, 3.292, 21.09], [-1.28, 3.298, 18.213], [-1.286, 7.19, 22.348], [0.663, 9.14, 23.953], [0.661, 9.138, 19.844], [-1.288, 9.138, 21.09], [0.664, 7.191, 21.091], [-1.29, 7.181, 18.218], [0.786, 3.126, 14.917], [0.014, 0.012, 14.914], [-1.553, 5.464, 14.917], [-2.338, 2.342, 14.916], [-4.668, 4.693, 14.915], [2.6, 2.6, 13.245], [-5.977, 3.379, 13.245], [0.259, 4.937, 13.244], [-0.52, 1.819, 13.245], [-2.859, 4.158, 13.245], [1.3, 1.299, 12.224], [-3.378, 5.977, 12.224], [-1.04, 3.636, 12.224], [2.079, 4.417, 12.224], [-4.159, 2.858, 12.224], [0.779, 3.12, 10.962], [-0.0, 0.002, 10.962], [-1.56, 5.459, 10.962], [-2.34, 2.34, 10.962], [-4.679, 4.68, 10.962], [2.599, 2.599, 9.699], [-5.978, 3.379, 9.699], [0.26, 4.938, 9.699], [-0.52, 1.819, 9.699], [-2.859, 4.158, 9.699], [1.3, 1.3, 8.679], [-3.379, 5.978, 8.679], [-1.04, 3.639, 8.679], [2.079, 4.418, 8.679], [-4.158, 2.859, 8.679], [0.78, 3.119, 7.0], [0.0, 0.0, 7.0], [-1.559, 5.458, 7.0], [-2.339, 2.339, 7.0], [-4.678, 4.678, 7.0]]}, "structure_after_dft": {"cell_A": [[3.898, 3.898, 0.0], [-7.797, 3.898, 0.0], [0.0, 0.0, 30.953]], "symbols": ["Bi", "Br", "Bi", "O", "O", "Br", "Bi", "Br", "Bi", "O", "O", "Br", "Bi", "Br", "Bi", "O", "O", "Br", "Cl", "Cl", "Cl", "Cl", "Cl", "Ti", "Ti", "Ti", "Ti", "Ti", "C", "C", "C", "C", "C", "Ti", "Ti", "Ti", "Ti", "Ti", "C", "C", "C", "C", "C", "Ti", "Ti", "Ti", "Ti", "Ti", "Cl", "Cl", "Cl", "Cl", "Cl"], "positions_A": [[-5.192, 7.187, 22.294], [-3.244, 9.136, 23.883], [-3.243, 9.137, 19.791], [-5.192, 9.136, 21.042], [-3.244, 7.184, 21.041], [-5.202, 7.178, 18.205], [-1.295, 3.288, 22.294], [0.656, 5.238, 23.883], [0.654, 5.236, 19.791], [-1.293, 5.238, 21.04], [0.655, 3.289, 21.04], [-1.283, 3.3, 18.203], [-1.294, 7.187, 22.294], [0.655, 9.136, 23.883], [0.656, 9.137, 19.791], [-1.297, 9.135, 21.041], [0.655, 7.188, 21.042], [-1.3, 7.181, 18.205], [0.781, 3.12, 14.921], [0.01, 0.006, 14.917], [-1.558, 5.458, 14.92], [-2.343, 2.336, 14.917], [-4.673, 4.688, 14.918], [2.593, 2.594, 13.244], [-5.983, 3.374, 13.244], [0.253, 4.932, 13.243], [-0.526, 1.814, 13.243], [-2.865, 4.153, 13.243], [1.291, 1.291, 12.24], [-3.387, 5.969, 12.24], [-1.05, 3.628, 12.24], [2.07, 4.409, 12.241], [-4.168, 2.849, 12.241], [0.776, 3.114, 10.983], [-0.004, -0.004, 10.983], [-1.564, 5.454, 10.983], [-2.343, 2.335, 10.983], [-4.682, 4.674, 10.983], [2.599, 2.599, 9.725], [-5.978, 3.379, 9.725], [0.26, 4.938, 9.725], [-0.52, 1.819, 9.725], [-2.859, 4.158, 9.725], [1.3, 1.3, 8.722], [-3.379, 5.978, 8.722], [-1.04, 3.639, 8.722], [2.079, 4.418, 8.722], [-4.158, 2.859, 8.722], [0.78, 3.119, 7.044], [0.0, 0.0, 7.044], [-1.559, 5.458, 7.044], [-2.339, 2.339, 7.044], [-4.678, 4.678, 7.044]]}}, {"contact_thickness": "1 layer", "contact_strains": [0.0031, -0.0347], "area_A2": 75.99, "weight": 0.591, "values": {"electron_barrier_eV": -0.269, "hole_barrier_eV": 3.262, "work_function_of_slab_underside_eV": 4.412, "vacuum_level_change_on_adding_sheet_eV": 0.23, "rigid_work_of_separation_J_per_m2": 0.234, "spacing_between_outer_planes_A": 3.286}, "largest_force_eV_per_A": 0.001, "structure_from_learned_potential": {"cell_A": [[3.898, 3.898, 0.0], [-11.695, 7.797, 0.0], [0.0, 0.0, 31.148]], "symbols": ["Bi", "Br", "Bi", "O", "O", "Br", "Bi", "Br", "Bi", "O", "O", "Br", "Bi", "Br", "Bi", "O", "O", "Br", "Bi", "Br", "Bi", "O", "O", "Br", "Bi", "Br", "Bi", "O", "O", "Br", "Cl", "Cl", "Cl", "Cl", "Cl", "Cl", "Cl", "Cl", "Cl", "Ti", "Ti", "Ti", "Ti", "Ti", "Ti", "Ti", "Ti", "Ti", "C", "C", "C", "C", "C", "C", "C", "C", "C", "Ti", "Ti", "Ti", "Ti", "Ti", "Ti", "Ti", "Ti", "Ti", "C", "C", "C", "C", "C", "C", "C", "C", "C", "Ti", "Ti", "Ti", "Ti", "Ti", "Ti", "Ti", "Ti", "Ti", "Cl", "Cl", "Cl", "Cl", "Cl", "Cl", "Cl", "Cl", "Cl"], "positions_A": [[-5.222, 11.066, 22.543], [-3.273, 13.015, 24.147], [-3.276, 13.014, 20.041], [-5.223, 13.015, 21.285], [-3.273, 11.066, 21.285], [-5.225, 11.063, 18.409], [-1.322, 7.168, 22.545], [0.626, 9.118, 24.148], [0.624, 9.117, 20.042], [-1.324, 9.117, 21.286], [0.626, 7.168, 21.286], [-1.332, 7.16, 18.412], [-1.324, 11.066, 22.544], [0.625, 13.016, 24.147], [0.623, 13.013, 20.042], [-1.324, 13.015, 21.285], [0.626, 11.066, 21.286], [-1.32, 11.065, 18.41], [2.576, 3.269, 22.543], [4.524, 5.219, 24.147], [4.521, 5.218, 20.041], [2.574, 5.218, 21.286], [4.524, 3.269, 21.284], [2.565, 3.268, 18.412], [2.575, 7.167, 22.545], [4.525, 9.117, 24.148], [4.521, 9.116, 20.042], [2.575, 9.117, 21.287], [4.524, 7.168, 21.285], [2.577, 7.171, 18.408], [0.84, 3.008, 15.112], [-0.018, -0.021, 15.111], [-1.324, 5.176, 15.113], [-2.194, 2.137, 15.111], [-3.486, 7.341, 15.112], [-4.352, 4.314, 15.11], [-5.656, 9.503, 15.111], [-6.527, 6.471, 15.111], [-8.686, 8.645, 15.11], [2.588, 2.589, 13.407], [-9.973, 7.354, 13.406], [0.422, 4.754, 13.407], [-0.444, 1.723, 13.406], [-1.743, 6.92, 13.408], [-2.609, 3.888, 13.407], [-7.808, 5.187, 13.406], [-4.775, 6.054, 13.407], [-6.941, 8.22, 13.406], [1.292, 1.291, 12.344], [-7.372, 9.954, 12.344], [-0.875, 3.456, 12.344], [2.158, 4.322, 12.344], [-3.04, 5.622, 12.344], [-3.906, 2.59, 12.345], [-5.206, 7.787, 12.344], [-6.072, 4.756, 12.344], [-8.238, 6.921, 12.344], [0.861, 3.029, 11.06], [-0.005, -0.003, 11.06], [-1.304, 5.195, 11.06], [-2.171, 2.163, 11.06], [-3.47, 7.361, 11.06], [-4.336, 4.329, 11.06], [-5.636, 9.527, 11.06], [-6.502, 6.495, 11.06], [-8.668, 8.661, 11.06], [2.599, 2.599, 9.775], [-9.963, 7.364, 9.775], [0.433, 4.765, 9.775], [-0.433, 1.733, 9.775], [-1.733, 6.931, 9.775], [-2.599, 3.898, 9.775], [-7.797, 5.198, 9.775], [-4.765, 6.064, 9.775], [-6.931, 8.23, 9.775], [1.3, 1.3, 8.714], [-7.364, 9.963, 8.714], [-0.866, 3.465, 8.714], [2.166, 4.332, 8.714], [-3.032, 5.631, 8.714], [-3.898, 2.599, 8.714], [-5.198, 7.797, 8.714], [-6.064, 4.765, 8.714], [-8.23, 6.931, 8.714], [0.866, 3.032, 7.0], [0.0, 0.0, 7.0], [-1.3, 5.198, 7.0], [-2.166, 2.166, 7.0], [-3.465, 7.364, 7.0], [-4.332, 4.332, 7.0], [-5.631, 9.53, 7.0], [-6.497, 6.497, 7.0], [-8.663, 8.663, 7.0]]}, "structure_after_dft": {"cell_A": [[3.898, 3.898, 0.0], [-11.695, 7.797, 0.0], [0.0, 0.0, 31.148]], "symbols": ["Bi", "Br", "Bi", "O", "O", "Br", "Bi", "Br", "Bi", "O", "O", "Br", "Bi", "Br", "Bi", "O", "O", "Br", "Bi", "Br", "Bi", "O", "O", "Br", "Bi", "Br", "Bi", "O", "O", "Br", "Cl", "Cl", "Cl", "Cl", "Cl", "Cl", "Cl", "Cl", "Cl", "Ti", "Ti", "Ti", "Ti", "Ti", "Ti", "Ti", "Ti", "Ti", "C", "C", "C", "C", "C", "C", "C", "C", "C", "Ti", "Ti", "Ti", "Ti", "Ti", "Ti", "Ti", "Ti", "Ti", "C", "C", "C", "C", "C", "C", "C", "C", "C", "Ti", "Ti", "Ti", "Ti", "Ti", "Ti", "Ti", "Ti", "Ti", "Cl", "Cl", "Cl", "Cl", "Cl", "Cl", "Cl", "Cl", "Cl"], "positions_A": [[-5.226, 11.062, 22.481], [-3.277, 13.011, 24.07], [-3.277, 13.012, 19.98], [-5.228, 13.011, 21.228], [-3.277, 11.063, 21.228], [-5.228, 11.061, 18.389], [-1.327, 7.164, 22.481], [0.621, 9.113, 24.07], [0.622, 9.114, 19.98], [-1.329, 9.113, 21.229], [0.621, 7.163, 21.229], [-1.338, 7.154, 18.389], [-1.329, 11.062, 22.481], [0.621, 13.011, 24.07], [0.621, 13.011, 19.98], [-1.327, 13.011, 21.228], [0.621, 11.061, 21.228], [-1.323, 11.067, 18.388], [2.571, 3.266, 22.481], [4.52, 5.214, 24.07], [4.52, 5.215, 19.98], [2.571, 5.214, 21.228], [4.52, 3.264, 21.228], [2.565, 3.259, 18.389], [2.57, 7.163, 22.481], [4.52, 9.113, 24.07], [4.519, 9.112, 19.98], [2.57, 9.113, 21.228], [4.52, 7.164, 21.228], [2.578, 7.171, 18.388], [0.85, 3.018, 15.104], [-0.008, -0.01, 15.103], [-1.313, 5.185, 15.105], [-2.184, 2.146, 15.101], [-3.476, 7.351, 15.105], [-4.341, 4.324, 15.102], [-5.647, 9.511, 15.103], [-6.517, 6.48, 15.101], [-8.675, 8.655, 15.104], [2.593, 2.594, 13.394], [-9.968, 7.358, 13.394], [0.427, 4.758, 13.393], [-0.439, 1.727, 13.393], [-1.738, 6.925, 13.395], [-2.604, 3.893, 13.394], [-7.803, 5.192, 13.393], [-4.77, 6.059, 13.394], [-6.937, 8.224, 13.393], [1.302, 1.302, 12.355], [-7.362, 9.965, 12.355], [-0.865, 3.467, 12.355], [2.168, 4.334, 12.355], [-3.03, 5.634, 12.355], [-3.896, 2.601, 12.355], [-5.196, 7.799, 12.355], [-6.062, 4.767, 12.355], [-8.228, 6.932, 12.355], [0.867, 3.032, 11.082], [0.0, 0.0, 11.082], [-1.299, 5.198, 11.082], [-2.166, 2.166, 11.082], [-3.465, 7.364, 11.082], [-4.331, 4.332, 11.082], [-5.631, 9.53, 11.082], [-6.497, 6.498, 11.082], [-8.663, 8.664, 11.082], [2.599, 2.599, 9.808], [-9.963, 7.364, 9.808], [0.433, 4.765, 9.808], [-0.433, 1.733, 9.808], [-1.733, 6.931, 9.808], [-2.599, 3.898, 9.808], [-7.797, 5.198, 9.808], [-4.765, 6.064, 9.808], [-6.931, 8.23, 9.808], [1.3, 1.3, 8.77], [-7.364, 9.963, 8.77], [-0.866, 3.465, 8.77], [2.166, 4.332, 8.77], [-3.032, 5.631, 8.77], [-3.898, 2.599, 8.77], [-5.198, 7.797, 8.77], [-6.064, 4.765, 8.77], [-8.23, 6.931, 8.77], [0.866, 3.032, 7.057], [0.0, 0.0, 7.057], [-1.3, 5.198, 7.057], [-2.166, 2.166, 7.057], [-3.465, 7.364, 7.057], [-4.332, 4.332, 7.057], [-5.631, 9.53, 7.057], [-6.497, 6.497, 7.057], [-8.663, 8.663, 7.057]]}}], "notes_on_the_results": {"notes": ["in the slab's own method the sheet's conduction edge lies at −0.04 eV from the Fermi level, so with 0.1 eV of smearing electrons enter that band and hold the Fermi level there; the electron barrier uses HSE06's edge with its spin–orbit shift, which lies at −0.18 eV from that one", "a negative electron barrier means that there is none, and its size is overstated, by up to 0.18 eV, since in the slab's own method, which has no spin–orbit coupling, that band begins to fill so much later"]}, "run_times": ["starting structure from the learned potential PET-MAD, 2 runs (53 to 93 atoms): 26 to 36 s each on 16 vCPUs (AMD EPYC).", "r²SCAN+rVV10 relaxation in our DFT code, 2 runs (53 to 93 atoms): 153 to 588 s each on 16 vCPUs (AMD EPYC).", "r²SCAN+rVV10 single point in our DFT code (53 atoms): 166 s on 16 vCPUs (Intel Xeon).", "r²SCAN+rVV10 single points on the whole and its two parts in our DFT code (53 atoms): 74 s on 16 vCPUs (AMD EPYC).", "r²SCAN+rVV10 single point in our DFT code (93 atoms): 363 s on 60 vCPUs (AMD EPYC).", "r²SCAN+rVV10 single points on the whole and its two parts in our DFT code (93 atoms): 211 s on 16 vCPUs (AMD EPYC).", "HSE06 run on the free sheet of BiOBr for its spin–orbit shifts, without the coupling, started from r²SCAN, in our DFT code (6 atoms): 557 s on 16 vCPUs (Intel Xeon).", "HSE06 run on the free sheet of BiOBr for its spin–orbit shifts, with the coupling, started from r²SCAN, in our DFT code (6 atoms): 3,389 s on 16 vCPUs (Intel Xeon)."]}